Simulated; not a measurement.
{"formula": "Rb3Np2ZrSe6", "space_group": "C2/m", "property": "Bader charges", "method": {"name": "r²SCAN+rVV10, with Bader's analysis of the density", "program": "our DFT code", "known_error": "In our tests on over 100 crystals, our DFT code's and VASP's mean charges of an element differed by 0.01 e in the median, and by about 0.3 e at most, in perchlorates, where our DFT code's match a calculation with all the electrons."}, "notes": ["A Bader charge is not an oxidation state: in a salt it's usually smaller, and in an alloy it also counts how the atoms share the space.", "Our own script averages the atoms' charges, and gives any maximum of the density on a bond between two like atoms of a non-metal or metalloid to those atoms.", "Electrons between the atoms, as in an electride, count as an atom's unless the density has a maximum there.", "The values leave out spin–orbit coupling.", "The remaining notes are on the crystal's structure and ground state.", "A partly filled 5f shell has several states in r²SCAN, and a calculation can end in one that is up to 0.1 eV per atom above the lowest, with another gap and another ranking of the magnetic orders. In our tests, r²SCAN's volumes for metals with moments on uranium, plutonium or americium ran from 6% too small to 15% too large.", "The ground state's moments on neptunium are the spins alone, without the orbital moments that spin–orbit coupling brings. The real moments on neptunium, and their order, may be quite different, and in many such metals they vanish.", "DFT can miss strong correlation in the 5f bands of neptunium, so the real states at the Fermi level may be quite different.", "r²SCAN+rVV10 can give a metal moments that are too large, or that the real one lacks, and can choose the wrong order."], "caution": "The crystal's structure or ground state is in some doubt; see the notes after the results.", "structure": {"cell": {"a": 7.31, "b": 12.53, "c": 8.269, "beta": 106.65}, "sites": [["Rb", "2a", 0, 0, 0], ["Rb", "4g", 0, 0.3303, 0], ["Np", "4h", 0, 0.1702, 0.5], ["Zr", "2d", 0, 0.5, 0.5], ["Se", "4i", 0.2523, 0, 0.6971], ["Se", "8j", 0.2274, 0.3414, 0.7002]], "relaxed_in": "r²SCAN+rVV10", "starting_structure": "a calculated one from the Alexandria database"}, "values": {"mean_charges_e": {"Rb": 0.78, "Np": 1.76, "Zr": 1.87, "Se": -1.29}, "mean_basin_volumes_Å3": {"Rb": 28.0, "Np": 22.4, "Zr": 15.5, "Se": 36.4}}, "ground_state": {"method": "r²SCAN+rVV10", "program": "our DFT code", "energy_above_hull_meV_per_atom": 30, "magnetic_order": "ferromagnetic", "kind_of_order_is_decided_in_this_method": false}, "notes_on_the_results": {"notes": ["The remaining notes are on the crystal's structure and ground state.", "The magnetic order is undecided, since the lowest states are too close to rank with confidence."]}, "run_times": {"this_property": ["Our DFT code, r²SCAN+rVV10 single point with Bader charges (12 atoms, 294 k-points, spin-polarised): 3.1 min on 16 vCPUs (Intel Xeon)."]}}